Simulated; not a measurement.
{"title": "A matched pair for the selective deposition of Mo: MoCl₅, with NMe₃ as the inhibitor, on Mo(110) and on SiO₂", "precursor": "MoCl₅ [molybdenum pentachloride]", "inhibitor": "NMe₃ [trimethylamine]", "co-reactant": "H₂ [hydrogen]", "series": ["Selective deposition: MoCl₅ [molybdenum pentachloride], after each inhibitor, on two surfaces. The first is bare Mo(110), and the second is amorphous SiO₂ with 4.1 OH per nm²"], "method": "Plane-wave PAW DFT, on periodic slabs. Learned potentials quenched any glass and proposed the poses and paths, and r²SCAN+rVV10 refined the lowest, so it gives the structures, bond lengths and charges. The other functionals' energies are single points on those structures, with hybrids only where the slab has a gap. A lower pose or path may exist, and only a few sorts of first reaction were searched. On a layer those were up to three sorts at what is left of the surface, and one attack on the inhibitor.", "known_errors": "Such calculations failed our test of whether they predict a measured selectivity. A kinetic rule, which we fixed beforehand, turned their energies into a call of growth on one surface, on the other, or with no selectivity. It was right for 22 of 50 published cases (44%), where always saying “no selectivity” is right for 25. Of the 25 selective cases it got 6 and had 3 backwards, and it called 9 of the other 25 selective. Where all the functionals agreed it was right for 19 of 38. On 24 further cases it got 11, as does that same guess. This tests the slabs, the energies and that rule together, and says nothing of any one energy's accuracy. The simpler comparisons of rates that are given here weren't tested themselves, and neither they nor the methods' agreement should be read as a forecast of whether or where a film grows. Each surface is one small, ideal patch, which is taken to stay as it is. A rate is that of the most reactive site that was found, however scarce, so a face with few such sites can seem as reactive as one with many. Steps, grain boundaries, dirt, later reactions, the precursor's decomposition in the gas and the growth of nuclei are left out, so a ratio of first steps' rates isn't a film's selectivity. This method's transition states missed our check against measurements: r²SCAN+rVV10 put 18 of 19, mostly of small molecules on silicon and metals, lower against the gas than experiments do, and was off by 0.38 eV on average (76% of their mean size, or 3.7 decades in a rate at 250 °C), and rev-vdW-DF2 by 0.30 eV (59%). A second check judged r²SCAN+rVV10's mean errors by pass marks that we fixed beforehand. Its measurements are mostly of small molecules, and its desorptions mostly of weakly bound ones, near 200 K. The 55 free-energy barriers to desorption from metals were 22% off, mostly too high, which passes, but is no better than guessing one value for all (rev-vdW-DF2 was 30% off, mostly too low, and misses). Without Au and Ag r²SCAN+rVV10's error is 32%, which would miss. The 31 on bare oxides and graphite were 18% off, which passes (rev-vdW-DF2 was 29% off, and misses). The 20 prefactors of desorption were 1.5 decades off, mostly too high, which only just passes, but is no better than guessing one value for all. The 16 free-energy barriers to a first reaction on metals were 26% off, mostly too low, which misses (rev-vdW-DF2 was 26% off, mostly too low, and misses). The 14 free-energy barriers to a layer's decomposition on metals were 51% off, mostly too high, which misses, and is no better than guessing one value for all (rev-vdW-DF2 was 50% off, and misses). The worst was four times too high, in a perfect layer that left its fragments no free site, and 3 more layers gave no value. The 10 chances that a precursor reacts at a collision were 4.2 decades off, too high in 8, which misses, and is no better than guessing one value for all (rev-vdW-DF2 was 4.0 decades off, too high in 8, and misses). About half of those references are our estimates from the dose that saturates a face, whereas the calculation is for its best site. The 12 chances that H₂ or CH₄ reacts at a collision with a metal were 1.6 decades off, too high in 12, which passes (rev-vdW-DF2 was 1.0 decades off, too high in 10, and passes). The 43 full layers' densities were 27% off, which misses. On metals the outcome was right for 42 of 43 molecules that react on heating, and 18 of 27 that leave whole, which misses. Another 5 of its slowest cases hadn't ended. No rate was checked for a precursor of Mo, Ru or Hf, on a native oxide, or for any precursor on a layer. The SiO₂ slab isn't in its lowest form. The values here count from the slab as it was prepared, unless they say otherwise.", "definitions": "Energies are electronic ones, in eV, with no zero-point term. A binding energy, a top and a reaction energy count from the surface and the molecule apart, and are negative where they lie lower. A reaction's top is its highest saddle, or what stands in for one, and its products may lie higher still. Its barrier is that top above the whole molecule's bound state, as it's given. No barrier was searched between that state and the gas or a path's start, so the desorption barrier is taken as the binding's size. A reaction's values are those of the site where its path was followed, and its product may lie lower at another. A table of the fastest reaction's rates takes each method's own fastest at each temperature. But on a layer each reaction's way in from the gas was followed too, and gives the top where it's the harder step. A layer's loss counts from the intact layer, with any co-reactant apart. It's that of one of the better-held molecules, so a weaker one may go sooner, and the last ones later. A method that has no value for it is given r²SCAN+rVV10's in the fates. Those and the uptakes are a freshly dosed layer's, before any co-reactant. A star marks what is bound to the surface, and ·H a molecule or ligand that has taken up a hydrogen.", "rates": {"about": "Rates are by transition-state theory, from each named method's energies on r²SCAN+rVV10's structures, with a value for each temperature. The spread is the range of the methods' logarithms. rev-vdW-DF2 and optB88-vdW are close kin, so their agreement shows little. Gases are ideal, with their translation, rigid rotation, symmetry number and spin. Calculated vibrations are r²SCAN+rVV10's harmonic ones, of the whole molecule and of the surface's light atoms that it engages. A small imaginary one counts as real, and any under 50 cm⁻¹ is raised to that. Vibrations from the clean face are r²SCAN+rVV10's harmonic ones for the same sort of state without the inhibitor, so they leave out any entropy that crowding takes. Estimated vibrations come from a rule of ours, which turns a gas's rigid motions into soft vibrations and is fitted to calculated ones, so their prefactors are only typical ones. On 919 calculated states, most of them outside that fit, it misses the free energy's thermal part by 12% on average (about 13-fold in a rate at 280 °C), and by far more with bulky ligands, so it's shifted to match a like calculated state where there is one. Every site is taken to cover 0.2 nm², to match the calculated one, to ignore its neighbours and to trap each molecule that strikes it while it's empty. Desorption follows from that by detailed balance. “At once” marks a constant over kT/h, about 10¹³ s⁻¹, where this theory fails and no spread is given. A reaction's rate is how fast an unreacted site is converted for good, if that were its only reaction. A product can fall back until its by-product leaves, or until a further step uses it up, which is assumed to take a second. Only the time that a site spends unreacted is counted, so a rate can exceed that step's. A reaction with no barrier, whose product lies below the bound molecule, is taken straight from the gas, with no wait as that molecule, so its rate is an upper limit. A layer's group that leaves as a molecule counts as lost only once it's in the gas. An H atom that splits off an arriving molecule on a metal is assumed not to return. The rate includes the wait for a molecule, so it can't exceed the collisions, and methods that all reach that limit may still differ on the barrier. Tunnelling, other conformers and a weakly bound molecule's free gliding are left out, so the spread isn't the whole error. These are single steps on an ideal face, and not rates of growth.", "celsius": [250, 400, 550], "pressures_Pa": {"precursor": 10, "inhibitor": 100, "co-reactant": 100}}, "surfaces": {"Mo(110)": {"is": "bare Mo(110)", "work_function_eV": {"r²SCAN+rVV10": 4.74}}, "SiO₂": {"is": "amorphous SiO₂ with 4.1 OH per nm²", "note": "This is one patch of 1.5 nm² of one glass, whose sites differ from each other and from other patches'. It has strained small rings, and hollows about 5 Å deep.", "slab's_band_edges_from_the_vacuum_eV": {"r²SCAN+rVV10": {"highest_filled": -8.15, "lowest_empty": -1.93}, "HSE06-D3(BJ)": {"highest_filled": -9.09, "lowest_empty": -1.75}}}}, "precursor_on_the_clean_surfaces": {"Mo(110)": {"cell": "1.12 nm², 64 atoms before the gas, 3×3 k-points and 510 eV", "doubts": ["Some of these results are doubtful; see the notes after them."], "whole_molecule": {"held_by": "4 bonds between its Mo and the face's Mo and 8 bonds between its Cl and the face's Mo", "shortest_distances_Å": {"its Mo to the face's Mo": 2.58, "its Cl to the face's Mo": 2.41}, "its_most_stretched_bond": "Mo–Cl, by 16%", "bader_charge_of_the_bound_molecule_e": -1.8, "binding_energy_eV": {"r²SCAN+rVV10": -6.78, "rev-vdW-DF2": -6.31, "optB88-vdW": -6.23, "spread": "0.55 eV (8%)"}, "vibrations": "calculated", "desorption": {"log10_prefactor_per_second_at_400_C": 17.4, "log10_rate_constant_per_second": {"r²SCAN+rVV10": [-46.6, -32.3, -23.3], "rev-vdW-DF2": [-42.0, -28.8, -20.4], "optB88-vdW": [-41.3, -28.2, -19.9], "spread": [5.3, 4.1, 3.4]}}}, "fastest_reaction_by_r²SCAN+rVV10_at_400_C": {"equation": "MoCl₅ → MoCl₄* + Cl*", "doubts": ["Some of these results are doubtful; see the notes after them."], "sort": "scission of its Mo–Cl bond", "bader_charge_of_the_gas's_atoms_at_its_end_e": -2.19, "reaction_energy_eV": {"r²SCAN+rVV10": -7.56, "rev-vdW-DF2": -6.98, "optB88-vdW": -6.85, "spread": "0.71 eV (9%)"}, "vibrations": "calculated", "notes_on_the_results": {"doubts": ["No barrier was found on the path to its product, so its rate is an upper limit."]}}, "log10_rate_of_the_fastest_reaction_per_site_per_second": {"r²SCAN+rVV10": [4.1, 4.1, 4.0], "rev-vdW-DF2": [4.1, 4.1, 4.0], "optB88-vdW": [4.1, 4.1, 4.0], "spread": [0.0, 0.0, 0.0]}, "notes_on_the_results": {"doubts": ["The search for poses also met a reacted state (MoCl₅ → MoCl₃* + Cl* + Cl*) at about -7.7 eV in r²SCAN+rVV10, below the bound molecule and every product on the surface that is given. No path to it is given, so the molecule may be held more firmly than these values and rates suggest."]}}, "SiO₂": {"cell": "1.45 nm², 101 atoms before the gas, 1×1 k-points and 540 eV", "whole_molecule": {"held_by": "1 bond between its Mo and the face's O and 1 hydrogen bond between its Cl and the face's H", "shortest_distances_Å": {"its Mo to the face's O": 2.28, "its Cl to the face's H": 2.11}, "bader_charge_of_the_bound_molecule_e": -0.04, "binding_energy_eV": {"r²SCAN+rVV10": -1.08, "rev-vdW-DF2": -0.9, "optB88-vdW": -1.18, "HSE06-D3(BJ)": -1.15, "spread": "0.28 eV (26%)"}, "vibrations": "calculated", "desorption": {"log10_prefactor_per_second_at_400_C": 17.6, "log10_rate_constant_per_second": {"r²SCAN+rVV10": [8.3, 10.4, 11.7], "rev-vdW-DF2": [10.0, 11.7, 12.8], "optB88-vdW": [7.4, 9.7, 11.1], "HSE06-D3(BJ)": [7.6, 9.9, 11.3], "spread": [2.6, 2.0, 1.7]}}}, "fastest_reaction_by_r²SCAN+rVV10_at_400_C": {"equation": "O–H* + MoCl₅ → O–MoCl₄* + HCl", "doubts": ["Some of these results are doubtful; see the notes after them."], "sort": "exchange of its Cl with the face's O–H", "lengths_at_its_top_Å": {"O–H, parting": 1.83, "H–Cl, forming": 1.31, "Mo–O, forming": 1.96}, "barrier_eV": {"r²SCAN+rVV10": 0.66, "rev-vdW-DF2": 0.6, "optB88-vdW": 0.56, "HSE06-D3(BJ)": 0.64, "spread": "0.10 eV (15%)"}, "top_eV": {"r²SCAN+rVV10": -0.41, "rev-vdW-DF2": -0.31, "optB88-vdW": -0.62, "HSE06-D3(BJ)": -0.51, "spread": "0.31 eV (76%)"}, "reaction_energy_with_the_by_product_in_the_gas_eV": {"r²SCAN+rVV10": -0.2, "rev-vdW-DF2": -0.15, "optB88-vdW": -0.4, "HSE06-D3(BJ)": -0.35, "spread": "0.25 eV (125%)"}, "the_same_with_the_product_settled_to_a_lower_form_which_the_rates_do_not_use_eV": {"r²SCAN+rVV10": -0.67, "rev-vdW-DF2": -0.5, "optB88-vdW": -0.65, "HSE06-D3(BJ)": -0.72, "spread": "0.22 eV (33%)"}, "desorption_barrier_of_the_by_product_eV": {"r²SCAN+rVV10": 0.34, "rev-vdW-DF2": 0.31, "optB88-vdW": 0.4, "HSE06-D3(BJ)": 0.37, "spread": "0.09 eV (26%)"}, "vibrations": "calculated", "log10_prefactor_per_second_at_400_C": 13.3, "notes_on_the_results": {"doubts": ["Another proposed path, which might be lower, came to nothing in DFT."]}}, "log10_rate_of_the_fastest_reaction_per_site_per_second": {"r²SCAN+rVV10": [3.1, 2.3, 1.8], "rev-vdW-DF2": [2.2, 1.6, 1.2], "optB88-vdW": [4.1, 3.7, 3.1], "HSE06-D3(BJ)": [3.8, 3.0, 2.4], "spread": [1.9, 2.1, 1.9]}, "other_reactions": [{"equation": "MoCl₅ → MoCl₄* + Cl*", "no_result": "DFT followed it, but its top, its product or its rate was unsound, so its values are left out. As calculated it wasn't clearly faster than those that are given, though it might be."}]}}, "inhibitor_on_the_clean_surfaces": {"Mo(110)": {"cell": "1.12 nm², 64 atoms before the gas, 3×3 k-points and 510 eV", "whole_molecule": {"held_by": "1 bond between its N and the face's Mo", "shortest_distances_Å": {"its N to the face's Mo": 2.4}, "bader_charge_of_the_bound_molecule_e": -0.03, "binding_energy_eV": {"r²SCAN+rVV10": -1.35, "rev-vdW-DF2": -1.18, "optB88-vdW": -1.23, "spread": "0.17 eV (13%)"}, "vibrations": "calculated", "desorption": {"log10_prefactor_per_second_at_400_C": 16.5, "log10_rate_constant_per_second": {"r²SCAN+rVV10": [4.7, 7.4, 9.0], "rev-vdW-DF2": [6.4, 8.6, 10.0], "optB88-vdW": [5.8, 8.2, 9.7], "spread": [1.7, 1.2, 1.0]}}}, "fastest_reaction_by_r²SCAN+rVV10_at_400_C": {"doubts": ["Some of these results are doubtful; see the notes after them."], "sort": "scission of one of its C–H bonds", "lengths_at_its_top_Å": {"C–H, parting": 1.49}, "bader_charge_of_the_gas's_atoms_at_its_end_e": -0.97, "barrier_eV": {"r²SCAN+rVV10": 0.62, "rev-vdW-DF2": 0.58, "optB88-vdW": 0.67, "spread": "0.09 eV (15%)"}, "top_eV": {"r²SCAN+rVV10": -0.73, "rev-vdW-DF2": -0.59, "optB88-vdW": -0.56, "spread": "0.17 eV (23%)"}, "reaction_energy_eV": {"r²SCAN+rVV10": -2.16, "rev-vdW-DF2": -1.89, "optB88-vdW": -1.83, "spread": "0.33 eV (15%)"}, "vibrations": "calculated", "log10_prefactor_per_second_at_400_C": 12.6, "notes_on_the_results": {"doubts": ["By r²SCAN+rVV10 at 400 °C its H could return within a second, so its rate holds only if that H is carried off."]}}, "log10_rate_of_the_fastest_reaction_per_site_per_second": {"r²SCAN+rVV10": [5.5, 5.4, 5.3], "rev-vdW-DF2": [5.5, 5.3, 5.0], "optB88-vdW": [5.5, 5.3, 4.8], "spread": [0.0, 0.1, 0.5]}}}, "inhibitor_layers": {"Mo(110)": {"form": "a layer of C₃H₈N from NMe₃, held by N–Mo and C–Mo bonds (NMe₃ → C₃H₈N* + ½ H₂)", "doubts": ["Some of these results are doubtful; see the notes after them."], "molecules_in_the_cell": 5, "molecules_per_nm2": 3.3, "height_Å": 4.1, "bonds_to_the_face": {"C–Mo": {"for_each_molecule": 2.8, "mean_Å": 2.38}, "N–Mo": {"for_each_molecule": 1.0, "mean_Å": 2.33}}, "share_of_the_face_hidden_from_above": 0.81, "widest_opening_from_above_Å": 2.5, "widest_opening_with_one_missing_Å": 3.2, "energy_of_adding_the_first_eV": {"r²SCAN+rVV10": -1.44, "rev-vdW-DF2": -1.29, "optB88-vdW": -1.25, "spread": "0.19 eV (13%)"}, "loss_by_H₂": {"equation": "C₃H₈N* + H₂ → NMe₃ + H*", "doubts": ["Some of these results are doubtful; see the notes after them."], "top_eV": {"r²SCAN+rVV10": 0.11, "rev-vdW-DF2": 0.17, "optB88-vdW": 0.27, "spread": "0.16 eV (145%)"}, "reaction_energy_with_the_by_product_in_the_gas_eV": {"r²SCAN+rVV10": 0.08, "rev-vdW-DF2": 0.05, "optB88-vdW": 0.12, "spread": "0.07 eV"}, "vibrations": "calculated", "log10_rate_per_molecule_per_second": {"r²SCAN+rVV10": [-3.0, 0.6, 2.9], "rev-vdW-DF2": [-1.9, 1.5, 3.2], "optB88-vdW": [-2.3, 1.2, 2.7], "spread": [1.1, 0.9, 0.5]}, "notes_on_the_results": {"doubts": ["Its path passes through a minimum at -1.58 eV in r²SCAN+rVV10, and its rate includes the wait there, with another state's vibrations standing in for that minimum's.", "Its saddle is very loose, or another motion's.", "The layer is crowded, in that its weakest molecule gains 0.7 eV less than a lone one in r²SCAN+rVV10. Any one molecule's loss can relieve that, so a fast loss may only thin the layer."]}}, "notes_on_the_results": {"doubts": ["The program warned of the cell with 3 molecules (density in vacuum).", "The program warned of the cell with 4 molecules (density in vacuum).", "The program warned of the cell with 5 molecules (density in vacuum).", "The program warned of the cell with 6 molecules (density in vacuum).", "The program warned of the layer with a hole (density in vacuum)."]}}, "SiO₂": {"no_layer": "No layer was built, since by r²SCAN+rVV10 the whole molecule leaves within a second even at 100 °C, and no reaction that was found would leave a lasting product within an hour at 1 kPa and up to 400 °C."}}, "precursor_on_a_full_layer": {"Mo(110)": {"cell": "1.54 nm², with 148 atoms in the slab and its layer, 2×2 k-points and a cutoff of 510 eV", "doubts": ["Some of these results are doubtful; see the notes after them."], "not_searched": ["No further reaction was searched, since in the learned potential the precursor reacts freely with the face itself."], "whole_molecule": {"held_by": "bonding of its Mo to the face's Mo and bonding of its Cl to the face's Mo", "shortest_distances_Å": {"its Cl to the face's Mo": 2.48, "its Mo to the face's Mo": 2.65}, "height_of_its_Mo_above_the_undisturbed_layer's_highest_heavy_atom_Å": -1.2, "bader_charge_of_the_bound_molecule_e": -2.3, "binding_energy_eV": {"r²SCAN+rVV10": -4.48, "rev-vdW-DF2": -3.99, "optB88-vdW": -3.92, "spread": "0.56 eV (13%)"}, "vibrations": "estimated", "desorption": {"log10_prefactor_per_second_at_400_C": 18.1, "log10_rate_constant_per_second": {"r²SCAN+rVV10": [-23.8, -14.4, -8.5], "rev-vdW-DF2": [-19.1, -10.8, -5.6], "optB88-vdW": [-18.4, -10.3, -5.1], "spread": [5.4, 4.1, 3.4]}}}, "fastest_reaction_by_r²SCAN+rVV10_at_400_C": {"equation": "MoCl₅ → MoCl₄* + Cl*", "doubts": ["Some of these results are doubtful; see the notes after them."], "sort": "scission of its Mo–Cl bond", "lengths_at_its_top_Å": {"Mo–Cl, parting": 2.75}, "barrier_eV": {"r²SCAN+rVV10": 0.04, "rev-vdW-DF2": 0.04, "optB88-vdW": 0.03, "spread": "0.01 eV"}, "top_eV": {"r²SCAN+rVV10": -4.44, "rev-vdW-DF2": -3.95, "optB88-vdW": -3.89, "spread": "0.55 eV (12%)"}, "reaction_energy_eV": {"r²SCAN+rVV10": -4.67, "rev-vdW-DF2": -4.18, "optB88-vdW": -4.1, "spread": "0.57 eV (12%)"}, "vibrations": "from the clean face and estimated", "log10_prefactor_per_second_at_400_C": 13.2, "notes_on_the_results": {"doubts": ["By r²SCAN+rVV10 at 400 °C its product mostly falls back, so its rate rests on the assumed further step, and would be higher if that is quicker.", "The search moved inhibitors by up to 2.0 Å across the face, and the energies include that. No barrier to those moves was calculated, so the layer may block more than this shows."]}}, "log10_rate_of_the_fastest_reaction_per_site_per_second": {"r²SCAN+rVV10": [1.8, 1.4, 1.2], "rev-vdW-DF2": [1.8, 1.4, 1.2], "optB88-vdW": [1.8, 1.4, 1.1], "spread": [0.0, 0.0, 0.1]}, "other_reactions": [{"equation": "MoCl₅ → its products* (Mo–Cl parted)", "doubts": ["Some of these results are doubtful; see the notes after them."], "r²SCAN+rVV10": {"reaction_energy_eV": -3.67}, "notes_on_the_results": {"doubts": ["No barrier was found.", "At 400 °C its product mostly falls back.", "That nothing hinders its way from the gas is the learned potential's finding alone."]}}], "notes_on_the_results": {"doubts": ["The search moved inhibitors by up to 1.9 Å across the face, and the energies include that. No barrier to those moves was calculated, so the layer may block more than this shows."]}}}, "precursor_on_a_layer_with_one_molecule_missing": {"Mo(110)": {"cell": "1.54 nm², with 136 atoms in the slab and its layer, 2×2 k-points and a cutoff of 510 eV", "not_searched": ["No further reaction was searched, since in the learned potential the precursor reacts freely with the face itself."], "whole_molecule": {"held_by": "bonding of its Mo to the face's Mo and bonding of its Cl to the face's Mo", "shortest_distances_Å": {"its Cl to the face's Mo": 2.48, "its Mo to the face's Mo": 2.54}, "height_of_its_Mo_above_the_undisturbed_layer's_highest_heavy_atom_Å": -1.1, "bader_charge_of_the_bound_molecule_e": -2.09, "binding_energy_eV": {"r²SCAN+rVV10": -5.85, "rev-vdW-DF2": -5.29, "optB88-vdW": -5.35, "spread": "0.56 eV (10%)"}, "vibrations": "estimated", "desorption": {"log10_prefactor_per_second_at_400_C": 18.1, "log10_rate_constant_per_second": {"r²SCAN+rVV10": [-37.0, -24.7, -16.9], "rev-vdW-DF2": [-31.6, -20.5, -13.5], "optB88-vdW": [-32.2, -21.0, -13.9], "spread": [5.4, 4.2, 3.4]}}}, "fastest_reaction_by_r²SCAN+rVV10_at_400_C": {"doubts": ["Its top is a structure with a sum of its reacting bonds' lengths held where, in DFT's own scan along that, the force on its spring changed sign.", "Some of these results are doubtful; see the notes after them."], "sort": "scission of its Mo–Cl bond", "lengths_at_its_top_Å": {"Mo–Cl, parting": 3.13}, "barrier_eV": {"r²SCAN+rVV10": 0.45, "rev-vdW-DF2": 0.35, "optB88-vdW": 0.45, "spread": "0.10 eV (22%)"}, "top_eV": {"r²SCAN+rVV10": -5.4, "rev-vdW-DF2": -4.94, "optB88-vdW": -4.9, "spread": "0.50 eV (9%)"}, "reaction_energy_eV": {"r²SCAN+rVV10": -7.2, "rev-vdW-DF2": -6.61, "optB88-vdW": -6.57, "spread": "0.63 eV (9%)"}, "vibrations": "from the clean face and estimated", "log10_prefactor_per_second_at_400_C": 13.2, "notes_on_the_results": {"doubts": ["A constrained structure stands in for its transition state, so its rate is rough.", "Other bonds changed too, or an inhibitor was pushed up, and the energies include that."]}}, "log10_rate_of_the_fastest_reaction_per_site_per_second": {"r²SCAN+rVV10": [4.1, 4.1, 4.0], "rev-vdW-DF2": [4.1, 4.1, 4.0], "optB88-vdW": [4.1, 4.1, 4.0], "spread": [0.0, 0.0, 0.0]}}}, "comparison": {"about": "These are calculated steps on ideal slabs, and no forecast of whether or where a film grows, even where the methods agree. A rule that we built on such steps called 22 of 50 published cases of selective deposition rightly (44%), where always saying “no selectivity” gets 25. What follows comes from the same states as the rates above. The precursor's uptake is how often an empty site gains it for at least a second. Where the bound molecule stays that long, every collision is assumed to count, less any that a calculated saddle before that state turns back. Otherwise it's the collisions times the chance of its likeliest reaction that leaves its central atom there. It has a range where a product can fall back or carry that atom off, or where the whole molecule, if it ignored its neighbours, would fill most sites but leaves within a second, as the further step that uses that state up takes a second or no time. Where r²SCAN+rVV10 has a by-product leave within that second, its calculated exit is the further step, and gives no range. By our own criterion the inhibitor stays where a lone molecule takes the layer's form within 100 s at 100 Pa, and then can't return to the gas within a second. A form that loses an H to a metal, or an acidic one to a bare metallic nitride's N or a metal's adsorbed O (whose hop to the metal is assumed), stays instead unless it's over 0.2 eV uphill in free energy, with that H adsorbed or gone as H₂ at 0.1 Pa, and always where we lack the H's energy. The layer is then taken to be complete, unless heat removes one of its molecules, or takes one over the top of a scission on a metal (other than a β hydrogen's), within a second, which may only thin it, and the precursor then has no rate. Nor has it where a form that wouldn't last crosses such a top, or loses one of two fragments other than H, sooner than it returns to the gas. Otherwise, where no form stays the surface is taken to be clean, though a few molecules may still break there, and where only another form does, whose layer wasn't calculated, the precursor has no rate. A layer is full by our own cut-off on what a further molecule gains, and a missing molecule's site is as it was before the inhibitor came. Further bonds, cross-links and reactions of a molecule's leftover ligands are left out, and only a few sorts of loss were searched. A form that has given off a by-product is assumed not to return, though on a hydroxylated oxide it might, by taking a neighbouring OH's proton.", "the_inhibitor's_fate": {"Mo(110)": {"note": "These leave out its decomposition, which has no calculated rate.", "r²SCAN+rVV10": ["stays unless it decomposes", "stays unless it decomposes", "stays unless it decomposes"], "rev-vdW-DF2": ["stays unless it decomposes", "stays unless it decomposes", "stays but may not fill its layer"], "optB88-vdW": ["stays unless it decomposes", "stays unless it decomposes", "stays but may not fill its layer"]}, "SiO₂": {"r²SCAN+rVV10": ["doesn't stay", "doesn't stay", "doesn't stay"], "rev-vdW-DF2": ["doesn't stay", "doesn't stay", "doesn't stay"], "optB88-vdW": ["doesn't stay", "doesn't stay", "doesn't stay"], "HSE06-D3(BJ)": ["doesn't stay", "doesn't stay", "doesn't stay"], "ωB97M-V": ["doesn't stay", "doesn't stay", "doesn't stay"]}}, "log10_of_the_precursor's_uptake_on_Mo(110)_over_that_on_SiO₂": {"without the inhibitor": {"r²SCAN+rVV10": [1.0, 1.8, 2.2], "rev-vdW-DF2": [2.0, 2.5, 2.8], "optB88-vdW": [0.0, 0.4, 1.0], "spread": [2.0, 2.1, 1.8]}}, "at_400_C": {"the inhibitor": "By r²SCAN+rVV10, on Mo(110) the inhibitor stays unless it decomposes, and on SiO₂ it doesn't stay. On Mo(110) the layer's form lasts only if the H that it loses is carried off. On Mo(110) H₂ removes a better-held molecule of the layer in very roughly 10^-1 s (C₃H₈N* + H₂ → NMe₃ + H*, +0.1 eV), which may only thin it, as it's crowded. What that leaves can differ from the calculated gap. On Mo(110) no rate is given for the layer's loss by heat. The film's own surface is like Mo(110), so in this model further doses of the inhibitor would fare on the film as they do there.", "without the inhibitor": "By r²SCAN+rVV10, on Mo(110) the precursor binds by 6.8 eV and stays, and is assumed to be taken up at every collision, which is an upper limit, as any barrier on its way in is left out. On SiO₂ the precursor is taken up by reacting (O–H* + MoCl₅ → O–MoCl₄* + HCl), at about 10^2 s⁻¹. On SiO₂ that reaction may have an easier way than the one that is given, so the rate may be too low. Its calculated uptake is at least tenfold faster on Mo(110) by r²SCAN+rVV10 and rev-vdW-DF2, but within tenfold on the two by optB88-vdW. It's over 1 s⁻¹ on both by all 3 methods."}}, "run_times": {"about": "Measured hours of all the calculations that this pair draws on, most of which other records share. A card is a GPU.", "programs": ["dft", "dft", "PET-MAD-S 1.6.0", "simple-dftd3 1.7"], "r²SCAN+rVV10": {"core_hours": 1093.2}, "rev-vdW-DF2": {"core_hours": 118.81}, "optB88-vdW": {"core_hours": 127.08}, "HSE06-D3(BJ)": {"core_hours": 2.22, "card_hours": 0.06}, "ωB97M-V": {"core_hours": 2.34, "card_hours": 0.02}, "searches, and other runs": {"core_hours": 217.49, "card_hours": 0.12}}}